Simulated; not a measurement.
{"formula": "Cu2ICl3", "space_group": "Pm", "property": "effective masses", "method": {"name": "r²SCAN+rVV10 without spin–orbit coupling or phonons, as the bare bands' conductivity masses, averaged over each edge's carriers at 300 K", "program": "The DFT code and BoltzTraP2 26.3.1"}, "notes": ["A carrier's mass is the harmonic mean over directions.", "The distance to the next band is the least at one k-point, among the states within 0.1 eV of the edge.", "The masses are averaged over magnetic domains.", "The moments are held in their order, which a real crystal may have lost at 300 K. Another order, even of nearly the same energy, can halve or double a heavy mass.", "Values are capped at 50 mₑ. A heavier mass is only rough, and the interpolation's noise can make it far too light.", "The magnetic cell is 4 times as large as the crystal's primitive cell. That folds the bands, so the next band can be the same one, brought from another wavevector.", "The remaining notes are on the crystal's structure and ground state.", "r²SCAN binds monovalent Cu in halides too weakly against divalent Cu and the metal, by 0.3 to 0.5 eV for each Cu atom in our tests against measurement. So it makes the real CuCl, CuBr and CuI unstable, and halides with less Cu too stable.", "The ground state's band edges weren't searched for again with spin–orbit coupling, so its gap with that may be too wide. The ground state's two gaps alone don't show whether spin–orbit coupling has inverted the bands.", "Without a U, the gap in r²SCAN+rVV10 of a compound with moments on an open d shell can be several times too narrow.", "r²SCAN+rVV10 can choose the wrong magnetic order, or give one to a crystal that really has none."], "caution": "Some of these results are doubtful; see the notes after them.", "values": {"electron_mass_mₑ": 9.7, "electron_masses_by_direction_mₑ": {"along a": 4.7, "along b": 10, "normal to the ab plane": "over 50"}, "electron_mass_within_layers_mₑ": 13, "electron_density_of_states_mass_mₑ": 10, "effective_density_of_conduction_states_at_300_K_per_cm3": 8.2e+20, "distance_to_the_next_conduction_band_of_its_spin_eV": 0.01, "hole_mass_mₑ": 1.1, "hole_masses_by_direction_mₑ": {"along b": 0.46, "along a": 1.6, "normal to the ab plane": "over 50"}, "hole_mass_within_layers_mₑ": 0.85, "hole_density_of_states_mass_mₑ": 5.6, "effective_density_of_valence_states_at_300_K_per_cm3": 3.3e+20, "distance_to_the_next_valence_band_of_its_spin_eV": 0.02}, "structure": {"cell": {"a": 7.172, "b": 3.382, "c": 6.931, "beta": 120.6}, "sites": [["Cu", "1a", 0, 0, 0], ["Cu", "1b", 0.4753, 0.5, 0.4808], ["I", "1a", 0.7393, 0, 0.4653], ["Cl", "1a", 0.2698, 0, 0.4977], ["Cl", "1b", 0.2174, 0.5, -0.0001], ["Cl", "1b", 0.7821, 0.5, -0.0037]], "relaxed_in": "r²SCAN+rVV10", "starting_structure": "a calculated one from the Open Quantum Materials Database"}, "ground_state": {"method": "r²SCAN+rVV10", "program": "dft", "energy_above_hull_meV_per_atom": 26, "magnetic_order": "antiferromagnetic"}, "notes_on_the_results": {"notes": ["Spin–orbit coupling, which is left out, takes much of r²SCAN+rVV10's gap, so the real masses may be far from these, and even several times lighter.", "Electrons: 4.72 mₑ along a, 10.5 along b and 700 normal to the ab plane, with a harmonic mean of 9.73. Within the layers the mass runs from 10.5 mₑ along b to 17.3 along [101], with a harmonic mean of 13.1. Their density-of-states mass, with all bands and valleys, is 10.3 mₑ. At the edge's own wavevector, the next band of its spin lies 0.18 eV higher. Among the states within 0.1 eV of the edge, that vertical distance falls to about 0.01 eV.", "Holes: 0.46 mₑ along b, 1.60 along a and 300 normal to the ab plane, with a harmonic mean of 1.07. Within the layers the mass runs from 0.46 mₑ along b to 5.78 along [101], with a harmonic mean of 0.85. Their density-of-states mass, with all bands and valleys, is 5.60 mₑ. At the edge's own wavevector, the next band of its spin lies 0.21 eV lower. Among the states within 0.1 eV of the edge, that vertical distance falls to about 0.02 eV.", "The gap of these bands, 0.15 eV, is well under HSE06's, 1.39, but HSE06 can overstate the gaps of such compounds, so either may be the nearer.", "The remaining notes are on the crystal's structure and ground state.", "A non-collinear magnetic order, of which none was calculated, is likely to be lower.", "In its magnetic order, a distortion strains the crystal by up to 0.3% and shifts atoms by up to 0.03 Å, which is averaged out in the structure that is given."], "on_the_method": {"known_error": "We have no test on magnets or on bands as narrow as its electrons', whose masses depend strongly on the functional, and whose real carriers often hop as small polarons."}}, "run_times": {"this_property": ["r²SCAN+rVV10 single point with band energies, 9 runs (24 atoms, 192 k-points, spin-polarised): from 4.2 min (bands at 56 k-points) to 9.3 min (bands at 160 k-points) on 16 vCPUs (Intel Xeon), summing to 58 min.", "BoltzTraP2, band interpolation and Boltzmann transport (24 atoms, 10 bands, 656 irreducible k-points): 42 s on 4 vCPUs (AMD EPYC).", "Together these used 16 vCPU-hours."]}}